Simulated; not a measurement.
{"formula": "SrMg30TiO32", "space_group": "P4/mmm", "property": "orbital make-up of the electronic states", "method": {"name": "r²SCAN+U (U = 1.4 eV on Ti), with Löwdin's projections of the states", "program": "our DFT code", "known_error": "In our tests on eleven compounds of Cr to Ni, VASP's U, which acts on other orbitals than our DFT code's, gave the d states 1 to 9 points more of the valence edge, in one made the lowest empty state another band's, and moved the d states' centre up by up to 0.4 eV and the anion's p down by up to 0.6 in the five where those were compared, while another choice of orbitals often changes a share by 10 to 60% of itself."}, "notes": ["Our DFT code projects the states on free atoms' orbitals, made orthogonal by Löwdin's method, and our own script averages over energy, so counts and shares are approximate.", "A shell's centre is the mean energy of the middle 80% of its filled states, over all its element's atoms, and its marks are the means around their 10% and 90% points. Its count includes its share of the bonds, so a formally empty shell has one too.", "What a shell has below the lowest energy that is counted, as in the 2s bands of N, O and F, is left out, so its count can be short.", "Energies are from the valence-band top, and states are counted down to −12 eV. A shell may have gaps between its marks, so its centre is a mean and needn't be a level. Weight in a distant band can pull a mark far out, and the centre too.", "The U lowers the filled states of the shell that it acts on and raises the empty ones, so these figures depend on its size.", "The shares of the highest filled and the lowest empty state are means over any states that are degenerate with them. Those within 0.3 eV can differ, since a flatter band nearby can outweigh that state.", "The empty d shell of Sr is projected on for the shares, and not for the counts.", "The d shell of Sr is wide enough to take in part of the neighbours' states, so its weight in the filled states can be too high.", "The remaining notes are on the crystal's structure and ground state.", "In our tests on oxides, the gap in r²SCAN with a U missed measured ones by 0.5 eV on average, and was about as often too wide as too narrow.", "r²SCAN+U can choose the wrong magnetic order, or give one to a crystal that really has none."], "caution": "Some of these results are doubtful; see the notes after them.", "values": {"filled_shells": {"Ti 3d": {"electrons_per_atom": 2.7, "centre_eV": -1.77, "lower_mark_eV": -7.1, "upper_mark_eV": 0.0}, "O 2p": {"electrons_per_atom": 5.5, "centre_eV": -5.75, "lower_mark_eV": -7.6, "upper_mark_eV": -4.5}}, "shares_within_0.3_eV_of_the_valence_band_top_percent": {"Ti 3d": 86, "O 2p": 11, "the rest": 2}, "shares_within_0.3_eV_of_the_conduction_band_bottom_percent": {"O 2p": 3, "the rest": 97}, "shares_of_the_highest_filled_state_percent": {"Ti 3d": 86, "O 2p": 12, "the rest": 2}, "shares_of_the_lowest_empty_state_percent": {"the rest": 100}, "other_spins_edge_below_the_valence_band_top_eV": 3.99, "other_spins_edge_above_the_conduction_band_bottom_eV": 0.04, "top_and_bottom_have_opposite_spins": false}, "structure": {"cell": {"a": 8.507, "c": 8.526}, "sites": [["Sr", "1a", 0, 0, 0], ["Mg", "1b", 0, 0, 0.5], ["Mg", "1d", 0.5, 0.5, 0.5], ["Mg", "2e", 0, 0.5, 0.5], ["Mg", "2f", 0, 0.5, 0], ["Mg", "4j", 0.253, 0.253, 0], ["Mg", "4k", 0.2506, 0.2506, 0.5], ["Mg", "8s", 0.2553, 0, 0.2556], ["Mg", "8t", 0.2504, 0.5, 0.2519], ["Ti", "1c", 0.5, 0.5, 0], ["O", "2g", 0, 0, 0.2703], ["O", "2h", 0.5, 0.5, 0.2611], ["O", "4i", 0, 0.5, 0.2543], ["O", "4l", 0.27, 0, 0], ["O", "4m", 0.2533, 0, 0.5], ["O", "4n", 0.2482, 0.5, 0], ["O", "4o", 0.2493, 0.5, 0.5], ["O", "8r", 0.2498, 0.2498, 0.2495]], "relaxed_in": "r²SCAN+U (U = 1.4 eV on Ti)", "starting_structure": "a calculated one from the Materials Project"}, "ground_state": {"method": "r²SCAN+U", "program": "our DFT code", "energy_above_hull_meV_per_atom": 62, "magnetic_order": "ferromagnetic", "kind_of_order_is_decided_in_this_method": false}, "notes_on_the_results": {"notes": ["The rest of the states lies in shells that aren't named, such as most elements' outer s, or in no orbital, as between the atoms. At the conduction-band bottom it is so large that the named shells are a poor description. Most metals' empty p shells aren't projected on, so their neighbours' counts and shares take in part of that weight.", "The remaining notes are on the crystal's structure and ground state.", "The lowest calculated mixture of competing phases rests on the fitted energy of Ti, with which that metal's compounds are usually off by 0.1 eV for each of its atoms, and seldom by over 0.3. Alloys and other metal-rich compounds of Ti are left out in r²SCAN+U, and one of them might lower the mixture.", "The magnetic order is undecided, since the lowest states are too close to rank with confidence. The spins lie 8.5 Å or more apart and hardly couple, so they would be paramagnetic at all but the lowest temperatures.", "The electrons with a U may settle in several states, and this is the lowest that a search found in this cell."]}, "run_times": {"this_property": ["Our DFT code, r²SCAN+U single point with density of states, 2 runs (64 atoms, 3×3×3 k-mesh, 7×7×7 k-mesh for the density of states, spin-polarised): 2.9 to 4.7 min each on 16 vCPUs (Intel Xeon).", "Of these, the runs added for the analysis of the shells (methods run: r²SCAN+U) used 75 vCPU-minutes.", "Of these, the runs added for the analysis of the band edges (methods run: r²SCAN+U) used 47 vCPU-minutes.", "A calculation may also rest on runs that weren't added for it."]}}